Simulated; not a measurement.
{"formula": "LiMgVO4", "space_group": "Cmcm", "property": "the electronic and static permittivities, Born charges and optical vibrations at Γ", "method": {"name": "the dielectric response, starting from the crystal as relaxed in RPBE", "program": "our DFT code", "run_in": "RPBE", "as_run": ["Our DFT code calculated the response to a field and the vibrations at Γ by perturbation theory in RPBE, for the relaxed crystal."], "by_quantity": ["birefringence: RPBE, of the electrons alone, at long wavelengths; in size", "refractive index: RPBE, of the electrons alone, at long wavelengths"], "in_general": "Perturbation theory gives the electronic permittivity and, except in most magnets, the Born charges. Where it can't take the ground state's functional, another stands in. Harmonic vibrations give the ions' part. Against measurements, r²SCAN's electronic permittivity was typically 5% off (HSE06's 2%), at worst 31% high or 66% low, and the top frequency 3%. Across 120 crystals, r²SCAN's static permittivity was typically 4% off below 20, and 21% above. Our DFT code gives the electrons' response and force constants. A repeat uses VASP. Our own scripts take slopes where runs give only forces or Berry phases, impose symmetry and sum rules, find the modes, and apply Gonze and Lee's formulas."}, "notes": ["Our DFT code calculated the response to a field and the vibrations at Γ by perturbation theory in RPBE, for the relaxed crystal."], "structure": {"cell": {"a": 5.765, "b": 8.765, "c": 6.371}, "sites": [["Li", "4c", 0, 0.3376, 0.25], ["Mg", "4a", 0, 0, 0], ["V", "4c", 0, 0.6457, 0.25], ["O", "8f", 0, 0.2419, 0.5328], ["O", "8g", 0.2436, 0.5224, 0.25]], "relaxed_in": "RPBE", "starting_structure": "a measured one from the Crystallography Open Database"}, "values": {"electronic_permittivity": 3.49, "static_permittivity": 10.5, "refractive_index": 1.869, "birefringence": 0.023, "lowest_optical_vibration_at_Γ_in_cm⁻¹": 114, "highest_vibration_at_Γ_without_the_longitudinal_shift_in_cm⁻¹": 870, "highest_vibration_at_Γ_with_the_longitudinal_shift_in_cm⁻¹": 930}, "notes_on_the_results": {"notes": ["Electronic permittivity ε∞, with the ions held: 3.50 along a, 3.53 along b and 3.45 along c, with a mean of 3.49. Well below the gap and above the vibrations, the mean gives a refractive index of 1.869, and the birefringence is 0.023.", "Born charges in e, as means over directions: Li +1.11 (principal values +0.87, +1.12 and +1.35), Mg +2.55 (principal values +2.12, +2.62 and +2.91), V +3.16, O1 −1.62 (principal values −2.91, −1.06 and −0.89), O2 −1.80 (principal values −3.11, −1.16 and −1.13).", "Static permittivity, with the ions free and the cell held: 13.8 along a, 9.34 along b and 8.30 along c, with a mean of 10.5. Of the 6.98 that the ions add to the mean, 1.51 comes from the vibration at 182 cm⁻¹ (kinetic energy 82% Li and 15% O), 1.22 from that at 268 cm⁻¹ (64% Mg and 27% O) and 1.20 from that at 290 cm⁻¹ (76% Mg and 16% O). The polar vibrations' mean frequency, weighted by what each adds and taken over inverse squares, is 254 cm⁻¹.", "Optical vibrations at Γ, without the longitudinal shift, run from 114 to 870 cm⁻¹, and number 39. The lowest one's kinetic energy is 47% O, 43% V and 10% Li, and the highest one's 85% O and 14% V. With the field that a long polar wave brings, the highest frequency in any direction is 930 cm⁻¹, and that vibration's kinetic energy is 75% O and 24% V."]}, "run_times": {"this_calculation": ["Our DFT code, RPBE DFPT Γ-point phonons, permittivity and Born charges with their ground state (14 atoms, 60 k-points, further k-points of its own for the field's response): 14 s on 16 vCPUs (AMD EPYC)."]}}